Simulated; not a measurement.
{"formula": "Sc5Ni2", "space_group": "C2/c", "property": "optical response and colour of a metal", "method": {"name": "r²SCAN", "program": "dft", "known_error": "In our tests on 21 metals, its reflectance near 633 nm missed the measured one by 4 percentage points in the median, but by 19 to 28 in copper, TiN and AuAl₂, and in an earlier test by 38 in VN."}, "notes": ["The spectrum is that of independent particles, without local fields or spin–orbit coupling. The free electrons' damping isn't calculated, but taken as 0.1 eV. The transitions between bands are smeared by 0.1 eV, and their lifetimes, which would smooth peaks and dips, are left out.", "A reflectance is a flat surface's at normal incidence, and the colour is that of its mirror reflection in daylight. They and ε are means over polarisations. The film is free-standing and has that mean ε, and the sunlight is AM1.5G. The sphere is far smaller than the wavelength, and a value for a range is a mean over photon energy.", "The lowest plasmon is taken as the first energy at which ε₁ rises through zero with an ε₂ under 2, or under 5 if that zero is sharp. The strongest peak of energy loss can lie far higher. Over 8 eV ε₁ often grazes zero, so the plasmon can be many eV wide, and another zero could have counted. Its energy hasn't been tested against measurement."], "structure": {"cell": {"a": 15.143, "b": 5.945, "c": 6.283, "beta": 95.96}, "sites": [["Sc", "4e", 0, 0.0632, 0.25], ["Sc", "8f", 0.0948, 0.3815, 0.9221], ["Sc", "8f", 0.2193, 0.0612, 0.3103], ["Ni", "8f", 0.1105, 0.2128, 0.5613]], "relaxed_in": "r²SCAN", "starting_structure": "a calculated one from the Alexandria database"}, "values": {"unscreened_plasma_energy_of_free_electrons_eV": 1.78, "least_unscreened_plasma_energy_over_polarisations_eV": 1.5, "polarisation_of_plasmon_and_onset": "in the direction in which the crystal conducts best", "lowest_plasmon_eV": 12.83, "interband_onset_eV": null, "reflectance_percent": {"450 nm": 47, "550 nm": 51, "633 nm": 54, "650 nm": 55}, "permittivity_at_633_nm": {"ε1": -1.5, "ε2": 19}, "interband_ε2": {"0.5 eV": 50, "0.75 eV": 30, "1 eV": 24, "1.25 eV": 25, "1.5 eV": 24, "2 eV": 18, "3 eV": 12, "5 eV": 4.9}, "plasmonic_quality_−ε1/ε2_at_633_nm": 0.08, "colour_CIELAB": {"L*": 77, "a*": 1, "b*": 3, "C*": 3}, "sunlight_absorbed_by_an_opaque_piece_percent": 46, "daylight_through_a_10_nm_film_percent": 27, "width_of_hyperbolic_range_eV": 0.0, "absorption_of_a_small_sphere_in_water_um2_per_um3": {"400 to 700 nm": 17, "700 to 1350 nm": 5.4}, "mean_interband_ε2_from_800_to_2500_nm": 28}, "ground_state": {"method": "r²SCAN", "program": "dft", "energy_above_hull_meV_per_atom": 10, "magnetic_order": "none"}, "notes_on_the_results": {"notes": ["The free electrons' plasma energy is 1.78 eV (2.0 along c, 1.8 along b and 1.5 perpendicular to the bc plane). The plasmon is given for light polarised in the direction in which the crystal conducts best. That polarisation's ε₁ first rises through zero at 0.83 eV, but with an ε₂ of 30 that is too damped to count as a plasmon. The lowest zero that is sharp, or has little loss, is the plasmon at 12.83 eV.", "For light polarised in the direction in which the crystal conducts best, the ε₂ of the transitions between bands is already over 1 at 0.3 eV, the lowest energy that is looked at, so no onset is given. A clear window, in which it stays under 1 just above the plasmon, is looked for only where the plasmon lies under 5 eV.", "At 633 nm, by axis, ε is −3.2 + 22i at 32° from a, −1.8 + 20i at 38° from c and 0.47 + 16i along b. Depending on the polarisation, the reflectance runs from 49 to 59%, a contrast of 10 points.", "The absorption of a small sphere of it in water has no strong, clear peak between 0.5 and 5 eV, but rises to 98 μm² per μm³ by 5 eV. The sphere's plasmon needs ε₁ near −3.5 and a small ε₂.", "From 1.68 eV to 2.49 eV, ε₁ is negative for one polarisation and positive for another, and that is the widest of several such stretches. But to count as hyperbolic it has to be larger in size than ε₂ in both, and no such range is 0.05 eV wide. Within that stretch it comes nearest at 2.08 eV, where ε is −3.6 + 20i at 35° from c and 1.5 + 15i along b."]}, "run_times": {"this_property": ["r²SCAN single point with independent-particle optics (14 atoms, 240 k-points, 120-point k-mesh for the optics, 244 bands, k·p interpolation between the k-points): 72 s on 16 vCPUs (AMD EPYC)."]}}